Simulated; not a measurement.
{"formula": "KPbMnCl6", "space_group": "C2/c", "property": "magnetic ordering temperature, exchange couplings and magnons", "method": {"name": "r²SCAN+U+rVV10 (U = 1.7 eV on Mn) fit to collinear orders' energies, with a classical Monte Carlo", "program": "The DFT code and UppASD 6.0.2", "known_error": "On oxides and fluorides with a U it was mostly too low, and came within a quarter of the measured ordering temperature for 7 of 9 in our first test but only 1 of 11 in a second, where it gave 0.1 to 2 times the measured one, and it was far too high for a ferromagnetic iodide."}, "notes": ["These values belong to the calculated collinear order, which may well not be the real one, and another order would have others.", "The couplings are from the energies of collinear orders, with the relaxed crystal held. 13 runs were made, in cells of up to 36 atoms. The k-meshes have 20 to 45 points.", "The model leaves out anisotropy, which can hold a collinear order against a small gain.", "The Curie–Weiss temperature is much rougher than an ordering temperature, and can have the wrong sign where couplings compete.", "A coupling's neighbours are the number of such pairs that an atom of its first site has, on average.", "With the same couplings, quantum spins S would have mean-field and Curie–Weiss temperatures (S + 1)/S times as large as these classical ones.", "With a U the couplings and magnons may still be too strong. Classical spins order too low, which can hide that in the temperature.", "The values leave out spin–orbit coupling.", "The remaining notes are on the crystal's structure and ground state.", "In our tests on five chlorides and bromides, the gap in r²SCAN with a U was up to 1.5 eV too narrow.", "r²SCAN+U+rVV10 can choose the wrong magnetic order, or give one to a crystal that really has none.", "With a U, an order of the d orbitals can distort a crystal far more than it really does."], "caution": "Some of these results are doubtful; see the notes after them.", "structure": {"cell": {"a": 7.119, "b": 12.156, "c": 12.118, "beta": 92.53}, "sites": [["K", "4a", 0, 0, 0], ["Pb", "4e", 0, 0.3232, 0.25], ["Mn", "4e", 0, 0.667, 0.25], ["Cl", "8f", 0.1243, 0.4663, 0.8678], ["Cl", "8f", 0.1447, 0.1985, 0.8617], ["Cl", "8f", 0.2052, 0.1707, 0.3694]], "relaxed_in": "r²SCAN+U+rVV10 (U = 1.7 eV on Mn)", "starting_structure": "a calculated one from the Alexandria database"}, "values": {"curie_temperature_K": null, "mean_field_temperature_K": null, "curie_weiss_temperature_K": 2.0, "model_keeps_the_order": false, "magnon_bandwidth_meV": null, "mean_spins_with_what_they_induce_μB": {"Mn": 4.0}, "chief_couplings": [{"pair": "Mn–Mn", "distance_Å": 7.04, "neighbours": 4, "J_meV": -0.07}, {"pair": "Mn–Mn", "distance_Å": 7.12, "neighbours": 2, "J_meV": -0.13}, {"pair": "Mn–Mn", "distance_Å": 7.18, "neighbours": 2, "J_meV": 0.29}, {"pair": "Mn–Mn", "distance_Å": 7.29, "neighbours": 2, "J_meV": 0.28}, {"pair": "Mn–Mn", "distance_Å": 7.44, "neighbours": 2, "J_meV": -0.05}]}, "ground_state": {"method": "r²SCAN+U+rVV10", "program": "dft", "energy_above_hull_meV_per_atom": 72, "magnetic_order": "ferromagnetic", "kind_of_order_is_decided_in_this_method": false}, "notes_on_the_results": {"notes": ["They are fitted to E = −Σ J e·e over pairs of unit vectors, so a positive J favours parallel spins. There are 5 couplings, out to 7.4 Å, which take in those of longer bonds. The fit misses the energies by 0.02 meV per spin, where those energies span 1.3 meV per spin. One of the orders lies 0.20 meV per spin below the calculated order.", "All of one atom's couplings add up to: Mn +0.52 meV.", "Cooled in UppASD, the model ends in a spiral with a period of about 14 Å, 0.31 meV per spin below this order. That gain is 54.7% of the cooled state's energy. In that state the Mn–Mn pairs at 7.04 Å that are parallel in this order have a mean cosine of 0.00, and the Mn–Mn pairs at 7.12 Å that are parallel in this order have a mean cosine of −1.00.", "In a classical Monte Carlo (UppASD) the cooled state orders at 2.5 K, against 4.4 K in mean field. Since that state isn't the collinear order that was calculated, neither of its temperatures is given as a value.", "The remaining notes are on the crystal's structure and ground state.", "The crystal's relaxation began in space group P-31c with 18 atoms in the primitive cell, and didn't keep that symmetry.", "The magnetic order is undecided, since the lowest states are too close to rank with confidence. The spins lie 7.0 Å or more apart and hardly couple, so they would be paramagnetic at all but the lowest temperatures.", "The gap depends on the order: in r²SCAN+U+rVV10 and on the same k-points, another state, with opposed spins and no net moment, has a gap that is 0.12 eV wider."]}, "run_times": {"this_property": ["r²SCAN+U+rVV10 single point, 13 runs (spin-polarised): from 17 s (18 atoms, 45 k-points) to 60 s (36 atoms, 20 k-points) on 16 vCPUs (Intel Xeon), summing to 9.6 min.", "UppASD, classical Heisenberg Monte Carlo temperature scan with the model's ground state (2 spins and 12 couplings per cell, supercells of some thousands of spins): 28 s on 16 vCPUs (AMD EPYC).", "Together these used 2.7 vCPU-hours."]}}